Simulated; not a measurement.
{"formula": "MgAl2", "space_group": "P6_3/mmc", "property": "plasma frequency and Fermi velocity", "method": {"name": "r²SCAN", "program": "The DFT code and BoltzTraP2 26.3.1", "known_error": "In our tests on 28 metals, its plasma frequencies missed the measured ones by 13% in the median and were mostly too high, most of all in the magnets Fe and FeSn, at 1.7 and 2.6 times the measured."}, "notes": ["BoltzTraP2 interpolated the bands from 13600 irreducible k-points. The sums over the Fermi surface are at 300 K, without spin–orbit coupling. The plasma frequency is Drude's, unscreened. All electrons are taken to have one mean free path λ, which isn't calculated. Correlations that make electrons heavier are left out."], "structure": {"cell": {"a": 5.406, "c": 17.423}, "sites": [["Mg", "4e", 0, 0, 0.0923], ["Mg", "4f", "1/3", "2/3", 0.1567], ["Al", "4f", "1/3", "2/3", 0.6264], ["Al", "6g", 0.5, 0, 0], ["Al", "6h", 0.8373, 0.6746, 0.25]], "relaxed_in": "r²SCAN", "starting_structure": "a calculated one from the Open Quantum Materials Database"}, "values": {"plasma_frequency_eV": 6.13, "rms_fermi_velocity_1e5_m_per_s": 9.01, "resistivity_times_mean_free_path_1e-16_ohm_m2": 12.4, "lowest_plasma_frequency_eV": 5.77, "highest_plasma_frequency_eV": 6.3, "resistivity_times_mean_free_path_along_best_axis_1e-16_ohm_m2": 11.8, "resistivity_times_mean_free_path_along_worst_axis_1e-16_ohm_m2": 13.8}, "ground_state": {"method": "r²SCAN", "program": "dft", "energy_above_hull_meV_per_atom": 0, "magnetic_order": "none"}, "notes_on_the_results": {"notes": ["The plasma frequency is 6.30 eV in the ab plane and 5.77 along c, with a root mean square of 6.13. On their own k-mesh, these sums have 0.32 states per eV and atom at the Fermi level.", "The resistivity times λ is 11.8 × 10⁻¹⁶ Ω m² in the ab plane and 13.8 along c, with a harmonic mean of 12.4."]}, "run_times": {"this_property": ["r²SCAN single point with band energies, 31 runs (24 atoms, 192 k-points): from 8 s (bands at 24 k-points) to 99 s (bands at 1,133 k-points) on 16 vCPUs, summing to 21 min.", "BoltzTraP2, band interpolation and Boltzmann transport, 6 runs (24 atoms): from 4 s (15 bands, 24 irreducible k-points) to 38 s (18 bands, 1,800 irreducible k-points) on 4 vCPUs (AMD EPYC), summing to 88 s.", "BoltzTraP2, band interpolation and Boltzmann transport, 2 runs (24 atoms, 18 bands): 2.5 min (5,184 irreducible k-points) and 20 min (13,600 irreducible k-points) on 32 vCPUs (AMD EPYC).", "Together these used 18 vCPU-hours."]}}